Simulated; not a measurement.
{"step": "SiF2N(CH3)2* → N(CH3)2* + SiF2*", "face": "TaSi₂(10-12)", "about": "Part of a network of reactions for the thermal atomic layer deposition of TaSi2 on itself. The slab was cut from the crystal at rev-vdW-DF2's lattice (a = 4.800, c = 6.586 Å), and is 7.6 Å thick, with its lowest 52% of atoms held and Si outermost. In rev-vdW-DF2 it had the lowest surface energy of 24 endings of 6 low-index faces that aren't polar, each in its smallest cell, at chemical potentials midway between those of the film's equilibria with its two neighbouring solids. In rev-vdW-DF2's tests of this slab with Cl, CO and an adatom, a finer k-mesh than the energies' moved an energy of adsorption by up to 0.009 eV (0.6%), a wider cell (where the site was the same) by 0.01 eV (0.7%), and more held layers by 0.06 eV (3.8%), where the percentages are of those energies' mean size.", "method": "Plane-wave PAW DFT in our DFT code. rev-vdW-DF2 made the structures and vibrations, from starts that learned potentials proposed, and r²SCAN+rVV10, optB88-vdW and RPBE are single points on those structures. optB88-vdW is close kin to rev-vdW-DF2, so their agreement shows little, and RPBE has no dispersion, so it binds large fragments too weakly. A star marks what is adsorbed. Each fragment is alone in its cell on a clean face, where a film that grows is crowded and rough. Energies are electronic, with no zero-point energy unless they say so. The slab is Ta27Si60, with its lowest 45 atoms held, in a cell of 1.53 nm² by 25 Å, with a dipole correction. Its k-mesh is 2×2 shifted for structures and 3×3 shifted for energies, which are extrapolated from a Gaussian smearing of 0.2 eV. Each energy had a search for lower electronic states. rev-vdW-DF2's also tested for a magnet, and the other methods have spin only where it found one. Wavenumbers are with the slab held still, so by the reduced mass the stretch of a bond to one of its atoms is too low, by up to about half where that atom is much the lighter. Reactants and products are each at their lowest found, and apart, from runs that aren't among those timed here. Atoms count as bonded within 1.22 times the sum of their covalent radii plus 0.1 Å, and hollows of different stacking aren't told apart.", "search": "The learned potential PET-MAD began 18 scans and 40 guesses with the bonds half made, and refined the lowest, which it also tried at 24 other places. Another learned potential climbed from 32 copies of the lowest tops. DFT tried 4 of the lowest paths, and a lower one may exist. Moves between sites and conformers are taken to be faster than the step. One calculator jumped between all these structures, which is the likely cause of any warning on its trajectory's energy.", "known_errors": ["Against 15 barriers of small molecules on Ru, Rh, Ir and NiAl, derived from measurements (three are those of functionals that match molecular beams, one of them RPBE), the mean absolute error was 0.41 eV (46% of the mean size) in rev-vdW-DF2, 0.50 (55%) in r²SCAN+rVV10, 0.35 (39%) in optB88-vdW and 0.16 (18%) in RPBE. On average rev-vdW-DF2 put the 7 from the gas 0.56 eV (77%) too low, the 5 splittings on the surface 0.29 eV (31%) too low and the 3 recombinations 0.28 eV (22%) too high. In rev-vdW-DF2, 29 differences between them of over 0.2 eV (0.87 on average) were 58% off, and 86% had the right sign. So rev-vdW-DF2 missed our pass mark (0.2 eV and 25%, with differences under 50% off and 85% right in sign). RPBE met it. Trends between faces are barely tested. No measured case had a halogen, a precursor or a large ligand, or was on Mo or a silicide.", "A random 162 steps were searched again on PET-MAD alone, about three times as hard and from another seed. In rev-vdW-DF2 its top was over 0.1 eV lower (about 14% of a typical barrier) in 24, and that much higher in 11. Only 10 of the lower ones were converged saddles that lead to the products, and those were at most 0.5 eV lower.", "As a test of the program alone, VASP made r²SCAN+rVV10 single points on the same structures for 1099 steps of smaller fragments without spin. Its barriers differed from our DFT code's by a mean 0.004 eV (0.6% of their mean size), and by at most 0.03."], "outcome": "The top is a saddle that was converged on DFT's forces, with a negative curvature along its mode. DFT relaxations from its two sides gave the structures before and after it. Those could stop at 0.05 eV/Å, so either may be a shelf and no true minimum.", "top_above_the_reactants_eV": {"rev-vdW-DF2": 0.79, "r²SCAN+rVV10": 0.9, "optB88-vdW": 0.77, "RPBE": 0.69, "range": "0.21 eV, 27% of their mean size (0.13 eV without RPBE)"}, "reaction_energy_eV": {"rev-vdW-DF2": 0.5, "r²SCAN+rVV10": 0.58, "optB88-vdW": 0.52, "RPBE": 0.55, "range": "0.08 eV, 15% of their mean size (0.08 eV without RPBE)", "signs": "agree"}, "rates": {"about": "By transition-state theory, at kT/h over the highest in free energy of the top and the two sides, with no tunnelling, diffusion or count of equivalent paths. Where two fragments meet, a constant is per site, and is to be multiplied by both coverages. The adsorbate's atoms vibrate harmonically on a rigid slab, with imaginary modes and those under 50 cm⁻¹ raised to that, which understates the entropy of what is loosely bound.", "°C": [200, 300, 400], "forward": {"rev-vdW-DF2_zero_point_change_to_the_top_eV": -0.06, "rev-vdW-DF2_prefactor_over_the_top_at_300_°C_per_s": "2.9e+13", "log10_rate_constant_per_s": {"rev-vdW-DF2": [5.6, 7.0, 8.0], "r²SCAN+rVV10": [4.5, 6.1, 7.2], "optB88-vdW": [5.8, 7.2, 8.1], "RPBE": [6.6, 7.9, 8.8], "range": [2.1, 1.8, 1.6], "range_without_RPBE": [1.3, 1.1, 0.9]}}, "backward": {"rev-vdW-DF2_zero_point_change_to_the_top_eV": -0.03, "rev-vdW-DF2_prefactor_over_the_top_at_300_°C_per_s": "1.0e+13", "log10_rate_constant_per_s": {"rev-vdW-DF2": [10.2, 10.7, 11.1], "r²SCAN+rVV10": [10.0, 10.5, 10.9], "optB88-vdW": [10.7, 11.1, 11.4], "RPBE": [11.8, 12.0, 12.2], "range": [1.8, 1.5, 1.3], "range_without_RPBE": [0.7, 0.6, 0.5]}}}, "in_rev-vdW-DF2": {"apart": {"SiF2N(CH3)2*": "N to 1 Si; Si to 1 Si and 1 Ta", "N(CH3)2*": "N to 1 Si and 1 Ta", "SiF2*": "Si to 1 Si and 1 Ta"}, "along_the_path": {"before": {"eV_against_the_top_on_the_structures_mesh": -0.72, "parting_N5–Si10_Å": 1.93, "bonded": "N to 1 Si; Si to 1 Si and 1 Ta"}, "top": {"eV_against_the_top_on_the_structures_mesh": 0.0, "parting_N5–Si10_Å": 3.09, "bonded": "N to 1 Si; Si to 1 Si and 1 Ta"}, "after": {"eV_against_the_top_on_the_structures_mesh": -0.04, "parting_N5–Si10_Å": 3.56, "bonded": "N to 1 Si; Si to 1 Si and 1 Ta"}}, "at_the_top": {"bonds_to_the_slab_Å": {"N5–Si(s)": [1.75], "Si10–Ta(s)": [2.49], "Si10–Si(s)": [2.66]}, "own_bonds_Å": {"C1–N5": 1.46, "N5–C6": 1.46, "Si10–F11": 1.61, "Si10–F12": 1.61}, "bader_charge_e": -0.86, "bader_charges_e": {"C1": 0.32, "N5": -1.42, "C6": 0.34, "Si10": 1.55, "F11": -0.85, "F12": -0.86}, "work_function_eV": {"clean": 4.94, "with_it": 4.8}, "d_band_centre_of_the_bonded_atoms_when_clean_eV": 0.62, "largest_move_of_a_slab_atom_Å": 0.19, "wavenumbers_cm-1": "50i 45 66 84 91 111 150 179 195 222 239 281 295 312 369 527 817 843 939 1040 1066 1110 1143 1237 1385 1410 1415 1427 1434 1452 2850 2876 2930 2944 2982 3002", "structure_Å": "C1 0.00 0.00 2.46; H2 -0.29 0.01 3.53; H3 1.11 0.00 2.41; H4 -0.35 0.93 1.99; N5 -0.56 -1.17 1.79; C6 -0.17 -2.41 2.43; H7 -0.63 -3.27 1.92; H8 -0.52 -2.42 3.48; H9 0.93 -2.55 2.44; Si10 -3.22 0.39 1.63; F11 -3.42 1.49 2.80; F12 -3.44 -0.97 2.47; Si(s) -1.07 -1.05 0.13; Ta(s) -2.74 0.82 -0.77; Si(s) -5.12 -0.35 -0.08"}}, "run_times": ["a search for a fragment's poses with the learned potential PET-MAD (99 atoms): 1,061 s on 16 vCPUs (Intel Xeon).", "a search for a step's saddles with the learned potential PET-MAD (99 atoms): 786 s on 16 vCPUs (AMD EPYC).", "rev-vdW-DF2 search for a saddle and its ends in our DFT code, with the learned potential PET-MAD choosing the steps, 2 runs (99 atoms): 907 to 1,101 s each on 16 vCPUs (AMD EPYC, Intel Xeon).", "rev-vdW-DF2 relaxation of a slab in our DFT code (87 atoms): 36 s on 16 vCPUs (AMD EPYC).", "rev-vdW-DF2 single point on a slab in our DFT code, with a search for lower electronic states, 3 runs (87 to 99 atoms): 24 to 358 s each on 16 vCPUs (AMD EPYC).", "r²SCAN+rVV10 single point on a slab in our DFT code, with a search for lower electronic states, 2 runs (87 to 99 atoms): 135 to 202 s each on 16 vCPUs (AMD EPYC).", "optB88-vdW single point on a slab in our DFT code, with a search for lower electronic states, 2 runs (87 to 99 atoms): 43 to 82 s each on 16 vCPUs (AMD EPYC).", "RPBE single point on a slab in our DFT code, with a search for lower electronic states, 2 runs (87 to 99 atoms): 48 to 86 s each on 16 vCPUs (AMD EPYC, Intel Xeon).", "searches for saddles and their ends with a learned potential, and not DFT (99 atoms): 19 s on one shared H100.", "rev-vdW-DF2 force constants of an adsorbate by finite differences in our DFT code, 2 runs (99 atoms): 658 to 802 s each on 16 vCPUs (AMD EPYC)."]}